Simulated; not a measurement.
{"formula": "MgS", "space_group": "Fm-3m", "property": "relaxed structure and ground state", "method": {"name": "revPBE", "program": "dft", "in_general": "The crystal is relaxed with density functional theory in a plane-wave PAW code, using revPBE, a GGA functional, with spin. DFT starts from a learned potential's guess (PET-MAD or PET-OMat) where that lies near the starting structure, and from the starting structure too where the guess goes far. A few collinear magnetic orders are tried wherever a moment survives, and the relaxation keeps the starting symmetry unless such an order lowers it. All this is at 0 K, for perfectly ordered crystals, without zero-point energy, spin–orbit coupling, a Hubbard U or long-range dispersion forces."}, "values": {"volume_Å3_per_atom": 18.29, "density_g_per_cm3": 2.56, "formation_energy_eV_per_atom": -1.378, "band_gap_eV": 2.84, "least_direct_gap_eV": 3.56, "magnetic_order": "none"}, "structure": {"cell": {"a": 5.27}, "sites": [["Mg", "4a", 0, 0, 0], ["S", "4b", 0.5, 0.5, 0.5]], "relaxed_in": "revPBE", "starting_structure": "a measured one from the Crystallography Open Database", "before_relaxation": {"space_group": "Fm-3m", "cell": {"a": 5.203}, "sites": [["Mg", "4a", 0, 0, 0], ["S", "4b", 0.5, 0.5, 0.5]]}}, "measured": ["Measured at an unlisted temperature: a = 5.203 Å (Wyckoff, Crystal Structures, volume 1, 1963; COD 9008672). The relaxed volume is 3.9% larger."], "notes_on_the_results": {"notes": ["Relaxed MgS: space group Fm-3m, 2 atoms in the primitive cell, 18.29 Å³ per atom, 2.56 g/cm³", "Neighbours: Mg has 6 S at 2.63 Å [MgS₆ octahedron]. S has 6 Mg at 2.63 Å. The shortest Mg–Mg distance is 3.73 Å.", "Formation energy: −1.378 eV per atom, from hcp Mg (space group P6_3/mmc) and orthorhombic S₈ (space group Fddd).", "Magnetism: no moments survive from a start with parallel spins.", "Band gap (revPBE): 2.84 eV, indirect, from Γ to X. The least direct gap is 3.56 eV, at Γ."]}, "run_times": {"this_calculation": ["revPBE single point, 2 runs (2 atoms): 1 s (6×6×6 k-mesh, spin-polarised) and 3 s (1,024 k-points) on 4 vCPUs (Intel Xeon).", "revPBE relaxation (2 atoms, 6×6×6 k-mesh, 4 steps): 1 s on 4 vCPUs (Intel Xeon).", "revPBE single point with band energies, 4 runs (2 atoms, 6×6×6 k-mesh): from 1 s (bands at 68 k-points) to 1 s (bands at 11 k-points) on 4 vCPUs, summing to 4 s.", "Together these used 36 vCPU-seconds."]}}